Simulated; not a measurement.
{"formula": "CaLa2Cu2O6", "space_group": "I4/mmm", "property": "orbital make-up of the electronic states", "method": {"name": "r²SCAN, with Löwdin's projections of the states", "program": "our DFT code", "known_error": "In our tests on 61 crystals, our DFT code and VASP agreed within 0.05 eV on a centre and 1 point on a share nine times in ten, but another choice of orbitals often changes a share by 10 to 60% of itself, and typically moves a centre by 0.1 eV, or by 0.3 for an early metal's d and 0.7 for a metal's p."}, "notes": ["Our DFT code projects the states on free atoms' orbitals, made orthogonal by Löwdin's method, and our own script averages over energy, so counts and shares are approximate.", "A shell's centre is the mean energy of the middle 80% of its filled states, over all its element's atoms, and its marks are the means around their 10% and 90% points. Its count includes its share of the bonds, so a formally empty shell has one too.", "What a shell has below the lowest energy that is counted, as in the 2s bands of N, O and F, is left out, so its count can be short.", "Energies are from the valence-band top, and states are counted down to −12 eV. A shell may have gaps between its marks, so its centre is a mean and needn't be a level. Weight in a distant band can pull a mark far out, and the centre too.", "The shares of the highest filled and the lowest empty state are means over any states that are degenerate with them. Those within 0.3 eV can differ, since a flatter band nearby can outweigh that state.", "The rest of the states lies in shells that aren't named, such as most elements' outer s, or in no orbital, as between the atoms. Most metals' empty p shells aren't projected on, so their neighbours' counts and shares take in part of that weight.", "The empty d shell of Ca is projected on for the shares, and not for the counts.", "The d shells of Ca and La are wide enough to take in part of the neighbours' states, so their weight in the filled states can be too high.", "The f shell of La is empty in the free atom, so its count is mixed in from other states, and its weight in the filled states depends much on the projection.", "The remaining notes are on the crystal's structure and ground state.", "r²SCAN can choose the wrong magnetic order, or give one to a crystal that really has none."], "caution": "The crystal's structure or ground state is in some doubt; see the notes after the results.", "values": {"filled_shells": {"La 5d": {"electrons_per_atom": 1.2, "centre_eV": -3.29, "lower_mark_eV": -5.2, "upper_mark_eV": -1.7}, "La 4f": {"electrons_per_atom": 0.2, "centre_eV": -2.42, "lower_mark_eV": -4.4, "upper_mark_eV": -1.2}, "Cu 3d": {"electrons_per_atom": 9.2, "centre_eV": -2.78, "lower_mark_eV": -5.3, "upper_mark_eV": -1.1}, "O 2p": {"electrons_per_atom": 5.0, "centre_eV": -3.15, "lower_mark_eV": -5.6, "upper_mark_eV": -1.3}}, "shares_within_0.3_eV_of_the_valence_band_top_percent": {"O 2p": 54, "Cu 3d": 39, "the rest": 6}, "shares_within_0.3_eV_of_the_conduction_band_bottom_percent": {"Cu 3d": 61, "O 2p": 25, "La 5d": 1, "the rest": 13}, "shares_of_the_highest_filled_state_percent": {"O 2p": 59, "Cu 3d": 37, "the rest": 4}, "shares_of_the_lowest_empty_state_percent": {"Cu 3d": 62, "O 2p": 22, "La 5d": 1, "the rest": 15}}, "structure": {"cell": {"a": 3.804, "c": 19.385}, "sites": [["Ca", "2a", 0, 0, 0], ["La", "4e", 0, 0, 0.1749], ["Cu", "4e", 0, 0, 0.42], ["O", "4e", 0, 0, 0.295], ["O", "8g", 0, 0.5, 0.0818]], "relaxed_in": "r²SCAN", "starting_structure": "a calculated one from the Open Quantum Materials Database"}, "ground_state": {"method": "r²SCAN", "program": "our DFT code", "energy_above_hull_meV_per_atom": 9, "magnetic_order": "antiferromagnetic"}, "notes_on_the_results": {"notes": ["The remaining notes are on the crystal's structure and ground state.", "Without a U, the gap in r²SCAN of a compound with moments on an open d shell can be several times too narrow."]}, "run_times": {"this_property": ["Our DFT code, r²SCAN single point with density of states, 2 runs (22 atoms, 6×6×6 k-mesh, 11×11×11 k-mesh for the density of states, spin-polarised): 52 s to 2.1 min each on 16 vCPUs (AMD EPYC).", "Of these, the runs added for the analysis of the shells used 33 vCPU-minutes.", "Of these, the runs added for the analysis of the band edges used 14 vCPU-minutes."]}}